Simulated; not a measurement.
{"material": "amorphous Si₃N₄", "defect": "interstitial Cl", "method": "These results are calculated by density functional theory, in the hybrid HSE06 unless a key names another functional. The film is modelled by 6 periodic cells, with no surface, which were chosen from 32 for a low energy, a wide gap and few dangling bonds. First learned NEP potentials quenched them from the melt at about 20 K/ps and a chosen density, with springs against gas molecules, and the learned PET-MAD-S 1.6 annealed those. r²SCAN then aged each by keeping whichever of over 100 local disturbances lowered it, and r²SCAN+rVV10 relaxed it to zero stress. Plain r²SCAN then relaxed its atoms once more. Each site is a random hollow of a cell. The film only relaxes about the defect, and isn't melted or annealed with it, so an impurity that was there during growth may be bonded otherwise. The search can move the defect by a bond or more, and to another place at each charge. Our plane-wave PAW DFT code relaxed each charge at fixed volume and spin, first in r²SCAN (500 eV) from distorted starts and from the neighbouring charges' structures, and then in HSE06 (450 eV) from the best of those, at Γ. Spin–orbit coupling and zero-point motion are left out. Charged cells have Kumagai and Oba's correction, and vertical levels that of Gake et al., both in our own code, with the film's dielectric constants from perturbation theory in r²SCAN, at Γ in one to three of its cells.", "known_error": "In our tests, mostly on vacancies, H and main-group guests in oxides and nitrides, a site's thermodynamic level in HSE06 moved by 0.05 eV in VASP at the same structures (root mean square), by 0.2 in a cell four times as large, and by 0.2 with 60% more starts, which moved a mean of six sites by 0.1. Most hardly moved, and a few by 1 eV or more. Those starts moved HSE06's vertical levels by 0.4 eV, and formation energies in both HSE06 and r²SCAN by 0.2, apart from two sites in Si₃N₄. Where we compared them, HSE06's gaps of such cells lay from about 1.5 eV under measured ones (SiO₂ and AlN) to about 1 over (Nb₂O₅), so whether a level near an edge is in a real film's gap isn't settled.", "check_against_measurements": "We found no measured level of an identified defect in an amorphous nitride. In HSE06, eleven vertical levels in amorphous oxides were 0.9 eV from measured absorption, photoemission and detrapping energies (root mean square), which misses our bar of 0.6, though an absorption also has the attraction that these leave out. The error in a change was 1.2 eV, against 2.1 for predicting none. HSE06's thermodynamic levels in two silicate glasses failed against redox potentials in melts: under 80% of pairs were in order, and changes were worse than predicting none. A melt compensates each charge and these cells don't, and the errors follow the defect's charge, by about 1 eV for each unit.", "definitions": "A level is the Fermi level at which two relaxed charges are equal in energy, whatever barrier lies between them. A vertical level keeps the atoms of its first charge, and has no attraction between electron and hole. Each method's edges are its own highest filled and lowest empty levels of the same cell with nothing added. They can be tail states, and they and the film's own traps can lie on the miscoordinated atoms that a fast quench leaves. U is the level at which a charge gains an electron less that at which it loses one. It is given only at sites where every carrier is on or beside the defect, so its mean needn't be the difference of the mean levels. A carrier counts as spread if under about half of it lies in a sphere of 15 atoms' volume. So small a cell can't hold a shallow, hydrogen-like state. A state with no unpaired electron is spin-restricted. Each method has its own state of each charge, which is the lowest that it found, except that one with a spread carrier has to be 0.7 eV lower to count, and one with a carrier trapped elsewhere 0.5 eV. Charges that weren't tried can be lower, as the film itself can trap further carriers. A bond is any contact within 0.45 Å of the covalent radii's sum that no third atom bridges at over 80°. Formation energies have the Fermi level at the method's own valence edge, and exchange atoms with Cl₂ molecules. They leave out what the glass itself gained, where undoing the defect shows a gain. An atom's spin or share is that in its Voronoi cell.", "charges_tried": ["+1", "0", "−1"], "site": "4 of 6", "place_angstrom": [4.62, 0.52, 1.24], "the_host_cells_atoms_by_number_of_bonds_in_r2scan": {"N": {"2": 3, "3": 56, "4": 5}, "Si": {"4": 46, "5": 2}}, "structure_before_relaxing_made_from_the_r2scan_host": {"lattice_angstrom": [[10.895, -0.11, -0.23], [-0.111, 10.593, 0.037], [-0.231, 0.037, 10.568]], "positions_angstrom": {"N1": [8.18, 4.23, 0.93], "N2": [6.52, 0.1, 9.46], "N3": [7.82, 9.2, 4.79], "N4": [3.16, 2.53, 0.58], "N5": [0.16, 4.86, 8.09], "N6": [5.73, 0.32, 6.84], "N7": [5.23, 3.56, 2.25], "N8": [5.9, 0.13, 4.06], "N9": [1.57, 10.33, 7.78], "N10": [7.11, 6.58, 0.59], "N11": [5.29, 4.15, 7.15], "N12": [2.09, 9.65, 10.44], "N13": [7.27, 9.54, 2.02], "N14": [4.32, 7.58, 6.56], "N15": [3.23, 3.65, 5.17], "N16": [2.48, 4.24, 2.72], "N17": [7.47, 2.34, 8.16], "N18": [1.25, 0.19, 2.22], "N19": [9.86, 2.35, 6.88], "N20": [9.54, 6.27, 9.98], "N21": [8.59, 1.46, 0.4], "N22": [4.88, 6.47, 9.06], "N23": [1.02, 7.09, 6.51], "N24": [9.58, 3.28, 4.01], "N25": [4.81, 5.26, 4.49], "N26": [6.9, 1.74, 2.34], "N27": [1.92, 1.7, 6.45], "N28": [6.91, 8.38, 7.76], "N29": [8.71, 10.39, 7.96], "N30": [4.51, 9.2, 8.72], "N31": [4.66, 8.19, 0.63], "N32": [4.71, 6.1, 1.79], "N33": [8.92, 7.16, 2.11], "N34": [7.29, 5.13, 8.63], "N35": [2.18, 9.92, 4.8], "N36": [9.76, 3.53, 9.56], "N37": [10.87, 2.75, 1.55], "N38": [7.17, 5.26, 3.31], "N39": [8.37, 8.78, 10.25], "N40": [5.85, 2.62, 10.38], "N41": [7.79, 4.11, 5.99], "N42": [1.22, 1.8, 4.05], "N43": [1.27, 2.48, 8.97], "N44": [5.33, 8.03, 3.6], "N45": [9.33, 7.93, 6.5], "N46": [3.6, 4.05, 9.38], "N47": [-0.28, 8.82, 8.97], "N48": [2.66, 8.55, 2.48], "N49": [1.31, 4.8, 0.21], "N50": [10.42, 10.21, 5.78], "N51": [2.99, 6.85, 4.39], "N52": [9.47, 0.51, 3.03], "N53": [5.72, 2.46, 4.88], "N54": [2.82, 5.52, 7.28], "N55": [0.02, 5.5, 2.73], "N56": [2.38, 7.81, 8.79], "N57": [3.78, 1.49, 3.0], "N58": [8.13, 1.24, 5.53], "N59": [3.88, 1.31, 8.79], "N60": [9.49, 5.95, 4.81], "N61": [0.95, 4.51, 5.32], "N62": [0.29, 7.95, 4.06], "N63": [0.25, 8.2, 1.18], "N64": [6.75, 6.78, 5.57], "Si65": [7.53, 9.54, 8.91], "Si66": [2.08, 3.61, 10.06], "Si67": [6.29, 0.96, 5.51], "Si68": [5.5, 5.11, 2.94], "Si69": [5.27, 7.87, 7.98], "Si70": [10.62, 7.15, 2.35], "Si71": [8.03, 5.71, 1.96], "Si72": [4.94, 7.01, 5.02], "Si73": [5.34, 6.65, 0.23], "Si74": [1.35, 0.1, 6.06], "Si75": [7.65, 8.09, 6.18], "Si76": [7.79, 5.53, 4.99], "Si77": [4.2, 5.05, 8.19], "Si78": [5.13, 0.16, 8.33], "Si79": [10.46, 7.28, 5.35], "Si80": [6.63, 3.06, 1.33], "Si81": [-0.21, 3.17, 8.38], "Si82": [4.85, 3.74, 5.55], "Si83": [8.1, 0.59, 1.91], "Si84": [1.75, 2.88, 5.28], "Si85": [2.38, 0.58, 3.5], "Si86": [2.02, 8.28, 4.08], "Si87": [7.11, 1.65, 9.69], "Si88": [3.44, 8.7, 9.91], "Si89": [10.62, 5.05, 9.49], "Si90": [6.99, 3.97, 7.55], "Si91": [8.9, 2.9, 5.45], "Si92": [9.89, 9.35, 7.28], "Si93": [9.53, 2.9, 0.5], "Si94": [7.93, 5.56, 10.0], "Si95": [7.91, 8.21, 1.15], "Si96": [9.12, -0.08, 4.68], "Si97": [0.98, 4.37, 1.87], "Si98": [1.35, 9.15, 8.96], "Si99": [4.19, 7.75, 2.26], "Si100": [2.68, 7.22, 7.19], "Si101": [3.54, 2.98, 2.14], "Si102": [11.0, 1.32, 2.58], "Si103": [2.93, 5.1, 4.26], "Si104": [5.48, 1.63, 3.37], "Si105": [6.51, 9.3, 3.63], "Si106": [1.56, 9.36, 1.39], "Si107": [1.18, 5.39, 6.84], "Si108": [2.27, 1.35, 8.1], "Si109": [10.42, 4.69, 4.07], "Si110": [8.53, 1.32, 7.27], "Si111": [9.9, 7.98, 10.1], "Si112": [4.21, 2.55, 9.93], "Cl113": [4.62, 0.52, 1.24]}}, "gap_in_hse06_ev": 4.14, "gap_in_r2scan_ev": 3.26, "levels": [{"charges": "+1/0", "above_valence_edge_in_hse06_ev": 0.62, "below_conduction_edge_in_hse06_ev": 3.52, "above_valence_edge_in_r2scan_ev": -0.22}, {"charges": "0/−1", "above_valence_edge_in_hse06_ev": 0.79, "below_conduction_edge_in_hse06_ev": 3.35, "above_valence_edge_in_r2scan_ev": 0.28}], "vertical_levels": [{"from_charge": "+1", "to_charge": "0", "above_valence_edge_in_hse06_ev": 3.35, "below_conduction_edge_in_hse06_ev": 0.79}, {"from_charge": "0", "to_charge": "−1", "above_valence_edge_in_hse06_ev": 2.12, "below_conduction_edge_in_hse06_ev": 2.01}], "u_by_charge_in_hse06_ev": {"0": 0.17}, "states_in_hse06": [{"charge": "+1", "unpaired_electrons": 0, "carriers": "on or beside the defect", "lowest_of_the_charges_tried_at_fermi_levels": "below 0.62 eV", "formation_energy_in_hse06_ev": 0.99, "formation_energy_in_r2scan_ev": 1.42, "correction_included_in_hse06_ev": 0.38, "bonds_of_the_added_Cl": "N at 1.77 Å", "new_bonds_between_anions": ["N57–Cl113 at 1.77 Å"], "other_minima": [{"uncorrected_energy_over_this_in_hse06_ev": 0.22, "unpaired_electrons": 2, "carriers": "some trapped elsewhere in the film"}], "unpaired_electrons_tried_in_either_method": [0, 2], "starts": {"HSE06": 3, "r²SCAN": 16}, "largest_force_ev_per_angstrom": 0.024, "relaxed_positions_of_atoms_that_moved_over_0.15_angstrom": {"N26": [7.05, 1.84, 2.37], "N57": [3.82, 1.39, 2.89], "Si104": [5.65, 1.77, 3.39], "Cl113": [4.39, 0.33, 1.59]}}, {"charge": "0", "unpaired_electrons": 1, "carriers": "on or beside the defect", "lowest_of_the_charges_tried_at_fermi_levels": "above 0.62 eV and below 0.79 eV", "formation_energy_in_hse06_ev": 1.61, "formation_energy_in_r2scan_ev": 1.2, "bonds_of_the_added_Cl": "none", "atoms_with_most_spin": [{"atom": "N57", "spin": 0.46, "from_the_added_atom_angstrom": 2.4, "bonds": "Si at 1.77, Si at 1.78, Si at 1.82 Å"}, {"atom": "Cl113", "spin": 0.45}], "unpaired_electrons_tried_in_either_method": [1], "starts": {"HSE06": 1, "r²SCAN": 15}, "largest_force_ev_per_angstrom": 0.038, "relaxed_positions_of_atoms_that_moved_over_0.15_angstrom": {"N26": [7.02, 1.82, 2.4], "Cl113": [4.68, 0.23, 1.34]}}, {"charge": "−1", "unpaired_electrons": 0, "lowest_of_the_charges_tried_at_fermi_levels": "above 0.79 eV", "formation_energy_in_hse06_ev": 2.4, "formation_energy_in_r2scan_ev": 1.48, "correction_included_in_hse06_ev": 0.03, "bonds_of_the_added_Cl": "Si at 2.40 Å", "unpaired_electrons_tried_in_either_method": [0], "starts": {"HSE06": 1, "r²SCAN": 11}, "largest_force_ev_per_angstrom": 0.024, "relaxed_positions_of_atoms_that_moved_over_0.15_angstrom": {"N57": [3.72, 1.6, 3.19], "Si112": [4.19, 2.34, 10.1], "Cl113": [4.79, 0.34, 0.87]}}]}